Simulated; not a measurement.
{"formula": "MnCr2S4", "space_group": "Fd-3m", "property": "sound speeds, the Debye temperature, and rough estimates of the thermal conductivity", "method": {"name": "Christoffel's equation for sound, starting from the crystal as relaxed in vdW-DF-cx", "program": "VASP 6.6.1", "run_in": "vdW-DF-cx", "by_quantity": ["Debye temperature, longitudinal speed of sound, transverse speed of sound: vdW-DF-cx, from the elastic constants"], "in_general": "The elastic constants, from strained cells in the ground state's own method, give the speeds and the Debye temperature. Cahill's model gives the conductivity of a glass, and Slack's formula a rough one for the crystal, with no scattering calculated and the anharmonicity guessed from Poisson's ratio. In our test on 51 measured crystals, with r²SCAN's elastic constants, Slack's was typically off by a factor of 2.6, either way. The ground state's own program gives the stresses. Our own scripts fit the elastic constants to them, and apply the published formulas."}, "structure": {"origin_choice": 2, "cell": {"a": 9.932}, "sites": [["Mn", "8a", 0.125, 0.125, 0.125], ["Cr", "16d", 0.5, 0.5, 0.5], ["S", "32e", 0.2608, 0.2608, 0.2608]], "relaxed_in": "vdW-DF-cx", "starting_structure": "a measured one from the Crystallography Open Database"}, "values": {"longitudinal_sound_speed_of_a_polycrystal_in_km/s": 5.71, "shear_sound_speed_of_a_polycrystal_in_km/s": 2.91, "Debye_mean_of_the_sound_speeds_in_km/s": 3.25, "highest_sound_speed_in_any_direction_in_km/s": 5.93, "lowest_sound_speed_in_any_direction_in_km/s": 2.5, "acoustic_impedance_of_a_polycrystal_in_MRayl": 22.2, "Debye_temperature_from_the_elastic_constants_in_K": 372, "least_lattice_thermal_conductivity_at_300_K_by_Cahill's_model_in_W/(m_K)": 0.85, "lattice_thermal_conductivity_at_300_K_by_Slack's_formula_in_W/(m_K)": 2.6}, "notes_on_the_results": {"notes": ["Sound, from the elastic constants by VASP's vdW-DF-cx: in a polycrystal 5.71 km/s lengthwise and 2.91 in shear, from a bulk modulus of 83.0 GPa, a shear modulus of 32.9 GPa and a density of 3.89 g/cm³. Its acoustic impedance is 22.2 MRayl.", "The three waves' speeds in km/s are 5.45, 3.22 and 3.22 along a. Over all directions they range from 2.50 to 5.93.", "Debye temperature: 372 K, from a mean speed of 3.25 km/s, which is over the single crystal's directions and weights the slowest waves most.", "Cahill's model gives 0.85 W/(m K) at 300 K for the conductivity that its lattice would have as a glass, which is roughly the least that it could have.", "Slack's formula gives 2.6 W/(m K) at 300 K, for 14 atoms in the primitive cell and a Grüneisen parameter of 1.94, which is only guessed from Poisson's ratio, 0.32. No scattering of phonons was calculated."]}, "run_times": {"this_calculation": ["The learned potential PET-OMat, finite-difference Hessian to precondition DFT's relaxation, 3 runs (14 atoms): 9 s each on 4 vCPUs (Intel Xeon), summing to 27 s.", "VASP, vdW-DF-cx relaxation in a fixed cell for the elastic constants, 3 runs (14 atoms, 8×8×8 k-mesh, spin-polarised): from 7.0 min (2 steps) to 34 min (4 steps) on 16 vCPUs, summing to 73 min.", "Together these used 20 vCPU-hours."]}}